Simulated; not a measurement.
{"formula": "Pd2Cu8Zn", "space_group": "P-1", "property": "plasma frequency and Fermi velocity", "method": {"name": "r²SCAN", "program": "The DFT code and BoltzTraP2 26.3.1", "known_error": "In our tests on 28 metals, its plasma frequencies missed the measured ones by 13% in the median and were mostly too high, most of all in the magnets Fe and FeSn, at 1.7 and 2.6 times the measured."}, "notes": ["BoltzTraP2 interpolated the bands from 13163 irreducible k-points. The sums over the Fermi surface are at 300 K, without spin–orbit coupling. The plasma frequency is Drude's, unscreened. All electrons are taken to have one mean free path λ, which isn't calculated. Correlations that make electrons heavier are left out."], "values": {"plasma_frequency_eV": 7.13, "rms_fermi_velocity_1e5_m_per_s": 8.98, "resistivity_times_mean_free_path_1e-16_ohm_m2": 8.92, "lowest_plasma_frequency_eV": 6.75, "highest_plasma_frequency_eV": 7.5, "resistivity_times_mean_free_path_along_best_axis_1e-16_ohm_m2": 8.21, "resistivity_times_mean_free_path_along_worst_axis_1e-16_ohm_m2": 9.66}, "structure": {"cell": {"a": 4.494, "b": 5.803, "c": 5.769, "alpha": 107.28, "beta": 104.84, "gamma": 97.66}, "sites": [["Pd", "2i", 0.0989, 0.812, 0.3598], ["Cu", "2i", 0.1862, 0.6389, 0.7342], ["Cu", "2i", 0.2839, 0.4549, 0.093], ["Cu", "2i", 0.3602, 0.2821, 0.4514], ["Cu", "2i", 0.4529, 0.0904, 0.8236], ["Zn", "1a", 0, 0, 0]], "relaxed_in": "r²SCAN", "starting_structure": "a calculated one from the Alexandria database"}, "ground_state": {"method": "r²SCAN", "program": "dft", "energy_above_hull_meV_per_atom": 54, "magnetic_order": "none"}, "notes_on_the_results": {"notes": ["The plasma frequency is 7.50 eV at 20° from [110], 7.13 at 15° from the normal to the ab plane and 6.75 at 14° from [1−10], with a root mean square of 7.13. On their own k-mesh, these sums have 0.30 states per eV and atom at the Fermi level.", "The resistivity times λ is 8.21 × 10⁻¹⁶ Ω m² at 20° from [110], 9.01 at 11° from the normal to the ab plane and 9.66 at 11° from [1−10], with a harmonic mean of 8.92."]}, "run_times": {"this_property": ["r²SCAN single point with band energies, 37 runs (11 atoms, 324 k-points): from 17 s (bands at 732 k-points) to 60 s (bands at 687 k-points) on 16 vCPUs, summing to 23 min.", "BoltzTraP2, band interpolation and Boltzmann transport, 3 runs (11 atoms, 6 bands): from 16 s (309 irreducible k-points) to 39 s (2,206 irreducible k-points) on 4 vCPUs (AMD EPYC), summing to 71 s.", "BoltzTraP2, band interpolation and Boltzmann transport, 2 runs (11 atoms, 6 bands): 88 s (6,185 irreducible k-points) and 8.3 min (13,163 irreducible k-points) on 32 vCPUs (Intel Xeon).", "Together these used 12 vCPU-hours."]}}